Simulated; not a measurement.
{"formula": "Na2CePuSe4", "space_group": "P2/m", "property": "electric field gradients and quadrupole couplings", "method": {"name": "r²SCAN+rVV10", "program": "dft", "known_error": "In our tests on 74 crystals, none a known magnet or with a U, 83 quadrupole couplings lay typically 10% from the measured ones, but small ones can be far off, and in four salts with nearly degenerate d orbitals Fe's Mössbauer splittings were mostly 1.6 to 3 times too large."}, "notes": ["The gradients are for atoms at rest. Vzz is the tensor's principal value of largest size. A coupling is the size of eQVzz/h, for the isotope's tabulated quadrupole moment Q (Stone, IAEA, INDC(NDS)-0833, 2021). A site's number counts its element's sites in the structure's order.", "Spin–orbit coupling is left out, which can move the gradients at and beside Ce and Pu. In our tests it moved some heavy elements' by next to nothing, and Bi's in Bi₂Se₃ by over half.", "The gradients are those of the magnetic state, whose order, uneven filling of the orbitals or slight distortion can give a site a gradient or an asymmetry that the structure's symmetry forbids. Where it makes a site's atoms differ, the largest is given. An NQR line leaves out the hyperfine field of that order, which would split it.", "The remaining notes are on the crystal's structure and ground state.", "r²SCAN leaves the 4f electron of trivalent Ce at the Fermi level, which can make an insulator a metal. A partly filled 4f shell has several states in r²SCAN, and a calculation can end in one that is up to 0.1 eV per atom above the lowest.", "A partly filled 5f shell has several states in r²SCAN, and a calculation can end in one that is up to 0.1 eV per atom above the lowest, with another gap and another ranking of the magnetic orders.", "r²SCAN puts the filled 5f levels of plutonium too high and the empty ones too low, so the real gap may be much wider than r²SCAN's.", "r²SCAN+rVV10 can choose the wrong magnetic order, or give one to a crystal that really has none."], "caution": "The crystal's structure or ground state is in some doubt; see the notes after the results.", "values": {"sites": {"Na1": {"Vzz_1e21_V_per_m2": 0.036, "asymmetry": 0.64, "Vzz_axis": "along b", "isotope": "23Na", "quadrupole_coupling_size_MHz": 0.089, "highest_NQR_line_MHz": 0.048}, "Na2": {"Vzz_1e21_V_per_m2": -0.024, "asymmetry": 0.65, "Vzz_axis": "at 47° to its shortest bond (to Se)", "isotope": "23Na", "quadrupole_coupling_size_MHz": 0.06, "highest_NQR_line_MHz": 0.032}, "Ce": {"Vzz_1e21_V_per_m2": null}, "Pu": {"Vzz_1e21_V_per_m2": null}, "Se1": {"Vzz_1e21_V_per_m2": 0.98, "asymmetry": 0.02}, "Se2": {"Vzz_1e21_V_per_m2": -1.99, "asymmetry": 0.16}}}, "structure": {"cell": {"a": 7.402, "b": 4.256, "c": 7.255, "beta": 109.8}, "sites": [["Na", "1a", 0, 0, 0], ["Na", "1e", 0.5, 0.5, 0], ["Ce", "1f", 0, 0.5, 0.5], ["Pu", "1g", 0.5, 0, 0.5], ["Se", "2m", 0.2496, 0, 0.7399], ["Se", "2n", 0.2578, 0.5, 0.2631]], "relaxed_in": "r²SCAN+rVV10", "starting_structure": "a calculated one from the Alexandria database"}, "ground_state": {"method": "r²SCAN+rVV10", "program": "dft", "energy_above_hull_meV_per_atom": null, "magnetic_order": "ferromagnetic", "kind_of_order_is_decided_in_this_method": false}, "notes_on_the_results": {"notes": ["In 10²¹ V/m², Vzz comes out as +3.06 (asymmetry 0.28) at Ce and +8.99 (asymmetry 0.30) at Pu. That isn't given as a value, since the f shell may be partly filled, and this calculation can't be relied on for which of its orbitals are filled.", "The remaining notes are on the crystal's structure and ground state.", "The ground state's moments on plutonium are the spins alone, without the orbital moments that spin–orbit coupling brings. The real moments on plutonium, and their order, may be quite different, or they may vanish.", "The magnetic order is undecided, since the lowest states are too close to rank with confidence.", "The f electrons can settle in several states here, and a plain start needn't reach the lowest. So after a first relaxation and search of the magnetic orders, the DFT code searched for it, on coarse settings and with no symmetry imposed. The r²SCAN+rVV10 structure and order were then found again, starting from that search's orbitals. A lower state may still exist, as in a larger cell. The crystal isn't compared with competing phases, since their orbitals weren't searched in that way. The ground state wasn't run with spin–orbit coupling."]}, "run_times": {"this_property": ["r²SCAN+rVV10 single point with electric field gradients (8 atoms, 200 k-points, spin-polarised): 12 min on 4 vCPUs (Intel Xeon)."]}}